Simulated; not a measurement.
{"formula": "Ce2SCl4", "space_group": "C2/c", "property": "Bader charges", "method": {"name": "r²SCAN+U (U = 1 eV on Ce), with Bader's analysis of the density", "program": "our DFT code", "known_error": "In our tests on over 100 crystals, our DFT code's and VASP's mean charges of an element differed by 0.01 e in the median, and by about 0.3 e at most, in perchlorates, where our DFT code's match a calculation with all the electrons."}, "notes": ["A Bader charge is not an oxidation state: in a salt it's usually smaller, and in an alloy it also counts how the atoms share the space.", "Our own script averages the atoms' charges, and gives any maximum of the density on a bond between two like atoms of a non-metal or metalloid to those atoms.", "The remaining notes are on the crystal's structure and ground state.", "In our tests on UO₂, CeO₂ and CeF₃, the gap in r²SCAN+U was about 1 to 3 eV too narrow (against the measured gaps in Chen and Kaltsoyannis, J. Phys. Chem. C 126, 11426, 2022; Lukens et al., Chemical Science, 2023; and Itoh et al., Journal of Luminescence, 2009).", "r²SCAN+U can choose the wrong magnetic order, or give one to a crystal that really has none."], "caution": "The crystal's structure or ground state is in some doubt; see the notes after the results.", "values": {"mean_charges_e": {"Ce": 2.07, "S": -1.2, "Cl": -0.73}, "mean_basin_volumes_Å3": {"Ce": 19.6, "S": 27.2, "Cl": 28.8}}, "structure": {"cell": {"a": 15.459, "b": 6.572, "c": 7.22, "beta": 97.95}, "sites": [["Ce", "8f", 0.1068, 0.2088, 0.077], ["S", "4e", 0, 0.9333, 0.25], ["Cl", "8f", 0.087, 0.3891, 0.4264], ["Cl", "8f", 0.2216, 0.0762, 0.8223]], "relaxed_in": "r²SCAN+U (U = 1 eV on Ce)", "starting_structure": "a calculated one, made by putting other elements into a structure from the Materials Project or the Crystallography Open Database and relaxing it with the learned potential PET-OMat"}, "ground_state": {"method": "r²SCAN+U", "program": "our DFT code", "energy_above_hull_meV_per_atom": 5, "magnetic_order": "ferromagnetic", "kind_of_order_is_decided_in_this_method": false}, "notes_on_the_results": {"notes": ["The remaining notes are on the crystal's structure and ground state.", "The magnetic order is undecided, since the lowest states are too close to rank with confidence."]}, "run_times": {"this_property": ["Our DFT code, r²SCAN+U single point with Bader charges (14 atoms, 120 k-points, spin-polarised): 1.7 min on 16 vCPUs (Intel Xeon)."]}}